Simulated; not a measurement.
{"formula": "Hg3MnTe4", "space_group": "P-43m", "property": "electric field gradients and quadrupole couplings", "method": {"name": "r²SCAN+rVV10", "program": "dft", "known_error": "These runs use the DFT code's usual PAW data, as the ground state did."}, "notes": ["The gradients are for atoms at rest. Vzz is the tensor's principal value of largest size. A coupling is the size of eQVzz/h, for the isotope's tabulated quadrupole moment Q (Stone, IAEA, INDC(NDS)-0833, 2021).", "Spin–orbit coupling is left out, which can move the gradients at and beside Hg and Te. In our tests it moved some heavy elements' by next to nothing, and Bi's in Bi₂Se₃ by over half.", "We haven't compared a gradient at Hg with measurement, so the known error doesn't cover it.", "The remaining notes are on the crystal's structure and ground state.", "The ground state's band edges weren't searched for again with spin–orbit coupling, so its gap with that may be too wide. The ground state's two gaps alone don't show whether spin–orbit coupling has inverted the bands.", "Without a U, the gap in r²SCAN+rVV10 of a compound with moments on an open d shell can be several times too narrow.", "With spin–orbit coupling a gap in r²SCAN+rVV10 is usually too narrow, unless the bands are inverted, so it needn't be nearer the real one than the gap without.", "r²SCAN+rVV10 can choose the wrong magnetic order, or give one to a crystal that really has none."], "values": {"sites": {"Hg": {"Vzz_1e21_V_per_m2": 2.66, "asymmetry": 0.0, "Vzz_axis": "along ⟨100⟩", "isotope": "201Hg", "quadrupole_coupling_size_MHz": 24.8, "highest_NQR_line_MHz": 12.4}, "Mn": {"Vzz_1e21_V_per_m2": 0.055, "asymmetry": 0.0, "isotope": "55Mn", "quadrupole_coupling_size_MHz": 0.439, "highest_NQR_line_MHz": 0.132}, "Te": {"Vzz_1e21_V_per_m2": -14.4, "asymmetry": 0.01}}}, "structure": {"cell": {"a": 6.463}, "sites": [["Hg", "3c", 0, 0.5, 0.5], ["Mn", "1a", 0, 0, 0], ["Te", "4e", 0.2432, 0.2432, 0.2432]], "relaxed_in": "r²SCAN+rVV10", "starting_structure": "a calculated one, made by putting other elements into a structure from the Materials Project or the Crystallography Open Database and relaxing it with the learned potential PET-OMat"}, "ground_state": {"method": "r²SCAN+rVV10", "program": "dft", "energy_above_hull_meV_per_atom": 13, "magnetic_order": "antiferromagnetic"}, "notes_on_the_results": {"notes": ["Among the atoms of Hg, Vzz lies along 3 different directions.", "The gradients are those of the magnetic state, whose order, uneven filling of the orbitals or slight distortion can give a site a gradient or an asymmetry that the structure's symmetry forbids. Where it makes a site's atoms differ, the largest is given. Vzz runs from +2.50 to +2.66 at Hg. An NQR line leaves out the hyperfine field of that order, which would split it."]}, "run_times": {"this_property": ["r²SCAN+rVV10 single point with electric field gradients (16 atoms, 216 k-points, spin-polarised): 36 s on 16 vCPUs (Intel Xeon)."]}}